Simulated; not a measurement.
{"series": "Ions by the loss of Me from SnMeIₙ, in the gas", "what_changes": "the number of I ligands, n", "about": "These values are gathered from the members' own records, and the series may have further members that aren't given here. A pair of members is compared in the methods that have both. The methods disagree on it if two put it in opposite orders, each by more than any stated margin, and it's otherwise too close to tell if one is within that margin. Signs are counted likewise. A percentage is null where the mean size is within the margin. Agreement between methods doesn't show that they're right.", "quantities": [{"quantity": "the threshold at 0 K of dissociative attachment, with the electron on what is lost, in eV", "methods_and_checks": ["A threshold is the least energy that an electron has to bring for the parts at rest, with no barrier or resonance calculated, and a negative one means that the step gives out energy. Single points in PySCF, in a triple-zeta basis with diffuse functions (quadruple zeta for CCSD(T)), on ωB97X-D3(BJ) structures, with a shared spin–orbit shift and, unless the value is vertical, zero-point energy. A member may never have been made. Each ion has the lowest form that any start reached. Other isomers weren't searched for, and may lie lower. Thresholds of attachment aren't checked against measurements."], "members": [{"member": "e⁻ + SnMe → Sn + CH3⁻", "note": "One determinant may give only part of the spin–orbit lowering of the free Sn, so thresholds that produce it may be too high.", "ωB97M-V": 2.21, "PBE0-D3(BJ)": 2.3, "r²SCAN-D4": 2.24, "B2GP-PLYP-D3(BJ)": 2.26, "CCSD(T)": 2.16}, {"member": "e⁻ + SnMeI → SnI + CH3⁻", "ωB97M-V": 2.25, "PBE0-D3(BJ)": 2.32, "r²SCAN-D4": 2.22, "B2GP-PLYP-D3(BJ)": 2.3, "CCSD(T)": 2.24}, {"member": "e⁻ + SnMeI2 → SnI2 + CH3⁻", "ωB97M-V": 1.09, "PBE0-D3(BJ)": 1.19, "r²SCAN-D4": 1.16, "B2GP-PLYP-D3(BJ)": 1.04, "CCSD(T)": 1.02}, {"member": "e⁻ + SnMeI3 → SnI3 + CH3⁻", "ωB97M-V": 2.6, "PBE0-D3(BJ)": 2.59, "r²SCAN-D4": 2.44, "B2GP-PLYP-D3(BJ)": 2.59, "CCSD(T)": 2.59}], "agreement": {"margin": 0.05, "all methods": {"on_each_member's_sign": {"agree": 4, "disagree": 0}, "on_each_pair's_order": {"agree": 5, "disagree": 0, "too_close_to_tell": 1}}, "PBE0-D3(BJ) against ωB97M-V": {"on_each_member's_sign": {"agree": 4, "disagree": 0}, "on_each_pair's_order": {"agree": 5, "disagree": 0, "too_close_to_tell": 1}, "mean_difference": 0.0625, "mean_absolute_difference_as_percent_of_the_mean_size": 3.3, "mean_absolute_difference_in_changes_between_members_as_percent_of_their_mean_size": 7.7}, "r²SCAN-D4 against ωB97M-V": {"on_each_member's_sign": {"agree": 4, "disagree": 0}, "on_each_pair's_order": {"agree": 5, "disagree": 0, "too_close_to_tell": 1}, "mean_difference": -0.0225, "mean_absolute_difference_as_percent_of_the_mean_size": 3.6, "mean_absolute_difference_in_changes_between_members_as_percent_of_their_mean_size": 16.4}, "B2GP-PLYP-D3(BJ) against ωB97M-V": {"on_each_member's_sign": {"agree": 4, "disagree": 0}, "on_each_pair's_order": {"agree": 5, "disagree": 0, "too_close_to_tell": 1}, "mean_difference": 0.01, "mean_absolute_difference_as_percent_of_the_mean_size": 2.0, "mean_absolute_difference_in_changes_between_members_as_percent_of_their_mean_size": 7.9}, "CCSD(T) against ωB97M-V": {"on_each_member's_sign": {"agree": 4, "disagree": 0}, "on_each_pair's_order": {"agree": 5, "disagree": 0, "too_close_to_tell": 1}, "mean_difference": -0.035, "mean_absolute_difference_as_percent_of_the_mean_size": 1.7, "mean_absolute_difference_in_changes_between_members_as_percent_of_their_mean_size": 4.8}}}, {"quantity": "the threshold at 0 K of dissociative ionisation, in eV", "methods_and_checks": ["A threshold is the least energy that an electron has to bring for the parts at rest, with no barrier or resonance calculated, and a negative one means that the step gives out energy. Single points in PySCF, in a triple-zeta basis with diffuse functions (quadruple zeta for CCSD(T)), on ωB97X-D3(BJ) structures, with a shared spin–orbit shift and, unless the value is vertical, zero-point energy. A member may never have been made. Each ion has the lowest form that any start reached. Other isomers weren't searched for, and may lie lower. The check that follows covers only the members that are marked as within it. On 16 measured thresholds of dissociative ionisation (of halomethanes, three hydrides and three carbonyls), ωB97M-V is off by a mean of 0.25 eV (2.1%), which passes the limit of 3% that was set beforehand, as do its trends."], "members": [{"member": "e⁻ + SnMe → Sn⁺ + CH3 + 2 e⁻", "ωB97M-V": 9.3, "PBE0-D3(BJ)": 9.38, "r²SCAN-D4": 9.36, "B2GP-PLYP-D3(BJ)": 9.27, "CCSD(T)": 9.35}, {"member": "e⁻ + SnMeI → SnI⁺ + CH3 + 2 e⁻", "ωB97M-V": 9.33, "PBE0-D3(BJ)": 9.26, "r²SCAN-D4": 9.15, "B2GP-PLYP-D3(BJ)": 9.19, "CCSD(T)": 9.27}, {"member": "e⁻ + SnMeI2 → SnI2⁺ (rearranged) + CH3 + 2 e⁻", "note": "SnI2⁺ has 1 new I–I contact at a bonding distance (3.15 Å). So this value isn't comparable with an intact ion's.", "ωB97M-V": 9.88, "PBE0-D3(BJ)": 9.75, "r²SCAN-D4": 9.68, "B2GP-PLYP-D3(BJ)": 9.65, "CCSD(T)": 9.83}, {"member": "e⁻ + SnMeI3 → SnI3⁺ + CH3 + 2 e⁻", "ωB97M-V": 10.39, "PBE0-D3(BJ)": 10.23, "r²SCAN-D4": 10.08, "B2GP-PLYP-D3(BJ)": 10.19, "CCSD(T)": 10.29}], "agreement": {"margin": 0.05, "all methods": {"on_each_member's_sign": {"agree": 4, "disagree": 0}, "on_each_pair's_order": {"agree": 5, "disagree": 0, "too_close_to_tell": 1}}, "PBE0-D3(BJ) against ωB97M-V": {"on_each_member's_sign": {"agree": 4, "disagree": 0}, "on_each_pair's_order": {"agree": 5, "disagree": 0, "too_close_to_tell": 1}, "mean_difference": -0.07, "mean_absolute_difference_as_percent_of_the_mean_size": 1.1, "mean_absolute_difference_in_changes_between_members_as_percent_of_their_mean_size": 20.4}, "r²SCAN-D4 against ωB97M-V": {"on_each_member's_sign": {"agree": 4, "disagree": 0}, "on_each_pair's_order": {"agree": 5, "disagree": 0, "too_close_to_tell": 1}, "mean_difference": -0.158, "mean_absolute_difference_as_percent_of_the_mean_size": 1.9, "mean_absolute_difference_in_changes_between_members_as_percent_of_their_mean_size": 29.6}, "B2GP-PLYP-D3(BJ) against ωB97M-V": {"on_each_member's_sign": {"agree": 4, "disagree": 0}, "on_each_pair's_order": {"agree": 5, "disagree": 0, "too_close_to_tell": 1}, "mean_difference": -0.15, "mean_absolute_difference_as_percent_of_the_mean_size": 1.5, "mean_absolute_difference_in_changes_between_members_as_percent_of_their_mean_size": 17.3}, "CCSD(T) against ωB97M-V": {"on_each_member's_sign": {"agree": 4, "disagree": 0}, "on_each_pair's_order": {"agree": 5, "disagree": 0, "too_close_to_tell": 1}, "mean_difference": -0.04, "mean_absolute_difference_as_percent_of_the_mean_size": 0.7, "mean_absolute_difference_in_changes_between_members_as_percent_of_their_mean_size": 12.0}}}, {"quantity": "the threshold at 0 K of dissociative attachment, with the electron on what remains, in eV", "methods_and_checks": ["A threshold is the least energy that an electron has to bring for the parts at rest, with no barrier or resonance calculated, and a negative one means that the step gives out energy. Single points in PySCF, in a triple-zeta basis with diffuse functions (quadruple zeta for CCSD(T)), on ωB97X-D3(BJ) structures, with a shared spin–orbit shift and, unless the value is vertical, zero-point energy. A member may never have been made. Each ion has the lowest form that any start reached. Other isomers weren't searched for, and may lie lower. Thresholds of attachment aren't checked against measurements."], "members": [{"member": "e⁻ + SnMe → Sn⁻ + CH3", "ωB97M-V": 1.15, "PBE0-D3(BJ)": 0.98, "r²SCAN-D4": 0.75, "B2GP-PLYP-D3(BJ)": 1.09, "CCSD(T)": 0.98}, {"member": "e⁻ + SnMeI → SnI⁻ + CH3", "ωB97M-V": 0.83, "PBE0-D3(BJ)": 0.72, "r²SCAN-D4": 0.51, "B2GP-PLYP-D3(BJ)": 0.81, "CCSD(T)": 0.77}, {"member": "e⁻ + SnMeI2 → SnI2⁻ + CH3", "ωB97M-V": -0.8, "PBE0-D3(BJ)": -0.79, "r²SCAN-D4": -0.92, "B2GP-PLYP-D3(BJ)": -0.85, "CCSD(T)": -0.84}, {"member": "e⁻ + SnMeI3 → SnI3⁻ + CH3", "ωB97M-V": -1.26, "PBE0-D3(BJ)": -1.29, "r²SCAN-D4": -1.46, "B2GP-PLYP-D3(BJ)": -1.33, "CCSD(T)": -1.26}], "agreement": {"margin": 0.05, "all methods": {"on_each_member's_sign": {"agree": 4, "disagree": 0}, "on_each_pair's_order": {"agree": 6, "disagree": 0}}, "PBE0-D3(BJ) against ωB97M-V": {"on_each_member's_sign": {"agree": 4, "disagree": 0}, "on_each_pair's_order": {"agree": 6, "disagree": 0}, "mean_difference": -0.075, "mean_absolute_difference_as_percent_of_the_mean_size": 7.9, "mean_absolute_difference_in_changes_between_members_as_percent_of_their_mean_size": 7.0}, "r²SCAN-D4 against ωB97M-V": {"on_each_member's_sign": {"agree": 4, "disagree": 0}, "on_each_pair's_order": {"agree": 6, "disagree": 0}, "mean_difference": -0.26, "mean_absolute_difference_as_percent_of_the_mean_size": 25.7, "mean_absolute_difference_in_changes_between_members_as_percent_of_their_mean_size": 10.8}, "B2GP-PLYP-D3(BJ) against ωB97M-V": {"on_each_member's_sign": {"agree": 4, "disagree": 0}, "on_each_pair's_order": {"agree": 6, "disagree": 0}, "mean_difference": -0.05, "mean_absolute_difference_as_percent_of_the_mean_size": 5.0, "mean_absolute_difference_in_changes_between_members_as_percent_of_their_mean_size": 1.8}, "CCSD(T) against ωB97M-V": {"on_each_member's_sign": {"agree": 4, "disagree": 0}, "on_each_pair's_order": {"agree": 6, "disagree": 0}, "mean_difference": -0.0675, "mean_absolute_difference_as_percent_of_the_mean_size": 6.7, "mean_absolute_difference_in_changes_between_members_as_percent_of_their_mean_size": 6.0}}}]}